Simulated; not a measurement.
{"series": "Guests put into the same voids of amorphous Zr₄₁Si₁₁N₄₈, in which only the guest changes", "guest": "Pt", "host": "amorphous Zr₄₁Si₁₁N₄₈", "what": "One extra Pt atom, put in turn into each cell's roomiest void and the roomiest that lies 4.5 Å or more from that, and the lowest way that was found out of the place in which it comes to rest. That can be the site of a host atom, which it has pushed away. These are single hops, often uphill or with neighbours moving too, and not a path across the film.", "method": "Plane-wave PAW DFT in our DFT code, in neutral cells at the host's own lattice, with a Gaussian smearing of 0.1 eV and no vibrational terms. r²SCAN relaxed the atoms to about 0.025 eV/Å, and ran climbing-image elastic bands to 0.06, at the one k-point (¼, ¼, ¼) and without the program's default test that a top has only one unstable direction. Its energies are single points with a search for lower electronic states, on a shifted 2×2×2 mesh, with a smooth cutoff centred on 570 eV, and are extrapolated to no smearing. PBEsol and RPBE have the same structures, scaled to the host's volume in that functional, with no relaxation or search of their own, so a very low barrier can come out negative. They start from r²SCAN's state, or for a foreign guest from V to Ni afresh, with a moment on it.", "search": "The learned potential PET-MAD-S 1.6 let the guest fall, up to six times, to any lower state that it found within 2 Å or behind a barrier under 0.3 eV. It then pulled it in up to 16 directions until it rested in a well 2 Å or more away, and relaxed up to six of those paths. r²SCAN ran up to four of the lowest. From r²SCAN's start, another learned potential then made bands to up to 32 points around the guest, and r²SCAN ran up to three of the lowest. Where r²SCAN met a lower start, both searches proposed again from there, for up to six rounds in all. r²SCAN's lowest band from the last start that moves the guest 1.8 Å or more is given, with any that ends in a well preferred.", "definitions": "The solution energy is the cell's with the guest, less the host's and that of an atom of the guest's element. Where the host relaxed to a lower state once the guest was taken out, that state is the reference (host_settled_by_eV). The barrier is the path's top over its start, and the top over the element is the sum of those two. Any settling of the glass along the path counts in its top and end. An element's reference is its crystal, relaxed in each functional: face-centred cubic Pt. A rate is (kT/h) exp(−barrier/kT), with that prefactor assumed, for a guest that is already at the start. It ignores the hop back, and so is no rate of diffusion. Neighbours lie within 0.45 Å of the sum of the two covalent radii. Charges and volumes are Bader's, and are null where the program warned of unstable basins at or beside the guest, and for Be, whose charges proved erratic. Moments are Hirshfeld's, and in a host that is otherwise no magnet a small one on the cell alone may be an artefact. atoms_near lists those within 3.6 Å of the guest, by their x, y and z from it in Å. band is at the one k-point, and gives each image's distance of the guest from its start in Å, and its energy in eV. Of the other bands, an unfinished one was usually stopped as too high, so its top is no saddle, and one to no well ends under 0.05 eV below its top. band's_warnings are the program's own codes. estimated_change_at_a_relaxed_volume_eV comes from the pressures and the bulk modulus, and isn't included in any value.", "lab_check": "This missed its check. It rests on three loose measurements of Cu's activation energy, with a mark of 25% on average. The last probably includes the energy of solution, and our mean top over the element is 58% under it. We found no value that we could use for amorphous Ta–N, Ta–Si–N, Ti–Si–N, W–N or a carbide. In 32 scored cases in metallic glasses the same barrier was on average 53% off, and too low in all. So these single hops' barriers and rates shouldn't be taken for those of long-range diffusion. No solution energy was checked.", "known_errors": "Sites differ, so in nitrides and carbides a case's mean solution energy has a standard error of about 0.24 eV (34% of its typical size), and its mean barrier one of 0.23 eV (18%). In other hosts those are 0.16 eV (26%) and 0.18 eV (16%). A missed path leaves a barrier too high, and a missed site leaves a solution energy too high and usually its barrier too low. A settling of the glass that no run exposed counts as binding, and leaves a solution energy too low. The later rounds of the search lowered the first round's top by over 0.1 eV in 161 of 791 voids. In 5% of hops the motion across the top is chiefly the host's, so the barrier of the guest's own step may differ. In 15 cases, a search twice as hard from another seed moved 90 solution energies by a mean of 0.24 eV (31% of their mean size): 22 down and 14 up by over 0.1 eV, and at worst by 2.0. It moved 88 barriers by a mean of 0.29 eV (22% of their mean size): 22 down and 24 up by over 0.1 eV, and at worst by 2.5. It moved those 15 cases' mean barriers by a mean of 0.16 eV (12% of their mean size). Going from the one k-point to the mesh moved 1309 barriers of voids and vacancies by a mean of 0.05 eV (5% of their mean size), and a 3×3×3 mesh then moved 16 voids' barriers by a mean of 0.02 eV (1% of their mean size). VASP's r²SCAN, on the same structures, differed from 23 barriers by a mean of 0.005 eV (0.5% of their mean size). The test of a top's order left 13 voids' barriers unchanged, 12 of them in metallic glasses. Three more, in trial cells of nitrides, gave no comparison, as the repeat found a lower start. No larger cell was tried.", "the_host": {"cells": "3 periodic cells with no surface, chosen from four or five for a low energy and no strong Bragg peak, though so small a cell can be partly ordered or demixed. Learned potentials quenched them from the melt (NEP89, under 1 GPa, at about 100 and 500 K/ps; PET-MAD-S 1.6 at about 200 K/ps), with springs to keep hot anions from pairing. The learned PET-MAD-S 1.6 annealed each briefly and kept whichever of 430 or more local disturbances, swaps of unlike atoms among them, lowered it, and r²SCAN relaxed it to about zero stress. Such a glass can still settle further, and a deposited film can be more porous, less pure or crystalline.", "atoms_in_a_cell": {"N": 54, "Si": 12, "Zr": 46}, "in_r²SCAN_without_spin": {"density_g_cm3": 5.44, "one_cell's_rough_bulk_modulus_GPa": 140, "states_at_the_Fermi_level_per_eV_and_atom": 0.15}}, "over_the_voids": {"solution_energy_eV": {"count": 6, "mean": {"r²SCAN": -0.69, "PBEsol": -0.62, "RPBE": -0.45}, "r²SCAN's_range": [-1.46, 0.64], "r²SCAN's_standard_error": 0.37, "methods'_agreement_beyond_0.05_eV": {"on_each_member's_sign": {"agree": 6, "disagree": 0}, "on_each_pair's_order": {"agree": 11, "disagree": 1, "too_close_to_tell": 3}}}, "barrier_eV": {"count": 6, "mean": {"r²SCAN": 1.05, "PBEsol": 0.94, "RPBE": 0.95}, "r²SCAN's_range": [0.49, 1.92], "r²SCAN's_standard_error": 0.21, "methods'_agreement_beyond_0.05_eV": {"on_each_member's_sign": {"agree": 6, "disagree": 0}, "on_each_pair's_order": {"agree": 13, "disagree": 1, "too_close_to_tell": 1}}}, "top_over_the_element_eV": {"count": 6, "mean": {"r²SCAN": 0.36, "PBEsol": 0.32, "RPBE": 0.5}, "r²SCAN's_range": [-0.44, 1.29], "r²SCAN's_standard_error": 0.28, "methods'_agreement_beyond_0.05_eV": {"on_each_member's_sign": {"agree": 6, "disagree": 0}, "on_each_pair's_order": {"agree": 13, "disagree": 1, "too_close_to_tell": 1}}}}, "voids": [{"cell": 1, "solution_energy_eV": {"r²SCAN": 0.64, "PBEsol": 0.46, "RPBE": 0.83}, "barrier_eV": {"r²SCAN": 0.64, "PBEsol": 0.83, "RPBE": 0.66}, "top_over_the_element_eV": {"r²SCAN": 1.29, "PBEsol": 1.29, "RPBE": 1.48}, "end_over_start_eV": {"r²SCAN": -0.29, "PBEsol": 0.13, "RPBE": -0.22}, "log10_of_the_hop's_rate_per_s": {"100 °C": {"r²SCAN": 4.2, "PBEsol": 1.6, "RPBE": 4.0, "spread": 2.6}, "400 °C": {"r²SCAN": 8.3, "PBEsol": 6.9, "RPBE": 8.2, "spread": 1.4}}, "in_r²SCAN": {"start's_distance_from_the_void_Å": 0.3, "at_the_start": {"neighbours": {"N": {"count": 2, "shortest_Å": 2.08, "mean_Å": 2.09}, "Zr": {"count": 7, "shortest_Å": 2.79, "mean_Å": 2.95}}, "charge_e": -0.35, "volume_Å³": 21.8, "moment_μB": 0.0, "atoms_near": "N -1.52 1.15 0.83; N 1.32 -1.49 -0.70; N 0.49 -1.51 2.04; Zr -2.01 1.45 -1.29; Zr -1.26 -0.32 2.51; Zr -0.26 -2.79 0.43; Zr -0.15 -1.43 -2.54; Zr 2.59 0.09 -1.42; N -2.20 -1.83 0.93; N -2.07 -0.42 -2.31; Zr -0.21 2.87 1.24; Zr 2.48 -1.27 1.56; N -0.62 3.20 -0.91; N -1.27 -2.98 -1.48; N 3.51 0.56 0.42"}, "host_atoms_displaced_over_1_Å_at_the_start": {}, "rise_in_the_cell's_pressure_on_insertion_GPa": 0.39, "estimated_change_at_a_relaxed_volume_eV": {"solution_energy": -0.01, "barrier": 0.0}, "at_the_top": {"neighbours": {"N": {"count": 1, "shortest_Å": 2.46, "mean_Å": 2.46}, "Zr": {"count": 7, "shortest_Å": 2.62, "mean_Å": 3.02}}, "charge_e": -1.04, "volume_Å³": 25.9, "moment_μB": 0.0, "atoms_near": "N -2.28 0.78 0.53; N 0.71 -2.21 -1.15; Zr 1.96 -0.47 -1.68; Zr -0.78 2.35 0.89; N -0.19 -2.12 1.66; Zr 1.80 -1.82 1.24; Zr -1.86 -0.80 2.02; Zr -2.64 1.01 -1.53; N -1.21 2.71 -1.31; Zr -0.86 -3.29 0.02; Si -0.23 1.11 3.32; Zr -0.69 -1.95 -2.88; N 1.36 3.24 0.57; N 3.56 0.09 -0.28"}, "moving_most_across_the_top": "Zr, 5.6 Å from the guest", "at_the_end": {"neighbours": {"Si": {"count": 1, "shortest_Å": 2.47, "mean_Å": 2.47}, "Zr": {"count": 6, "shortest_Å": 2.57, "mean_Å": 2.91}}, "charge_e": -1.43, "volume_Å³": 25.9, "moment_μB": 0.0}, "jump_Å": 2.44, "neighbours_left_behind": 5, "other_atoms_that_moved_over_1_Å": [], "band": [[0.0, 0.0], [0.4, 0.55], [0.7, 0.52], [0.8, 0.66], [0.9, 0.56], [1.2, 0.56], [2.2, -0.1], [2.4, -0.32]], "other_bands'_tops_eV": ["0.68", "0.99 (unfinished)", "0.99 (unfinished)", "1.01 (unfinished)"], "moved_with_spin": false, "rise_in_the_cell's_pressure_from_start_to_top_GPa": -0.02}}, {"cell": 1, "solution_energy_eV": {"r²SCAN": 0.27, "PBEsol": 0.23, "RPBE": 0.5}, "barrier_eV": {"r²SCAN": 0.49, "PBEsol": 0.32, "RPBE": 0.36}, "top_over_the_element_eV": {"r²SCAN": 0.77, "PBEsol": 0.55, "RPBE": 0.86}, "end_over_start_eV": {"r²SCAN": 0.11, "PBEsol": -0.04, "RPBE": 0.1}, "log10_of_the_hop's_rate_per_s": {"100 °C": {"r²SCAN": 6.2, "PBEsol": 8.6, "RPBE": 8.0, "spread": 2.4}, "400 °C": {"r²SCAN": 9.5, "PBEsol": 10.7, "RPBE": 10.5, "spread": 1.2}}, "in_r²SCAN": {"start's_distance_from_the_void_Å": 0.2, "at_the_start": {"neighbours": {"Zr": {"count": 7, "shortest_Å": 2.72, "mean_Å": 2.9}}, "charge_e": -1.22, "volume_Å³": 23.8, "moment_μB": 0.0, "atoms_near": "Zr 0.05 0.55 2.66; Zr 1.66 -2.12 0.56; Zr -2.09 0.23 -1.79; N -2.13 -1.74 -0.61; Zr 1.11 0.41 -2.58; N 1.23 2.02 1.59; N 1.71 -0.73 2.19; Si -0.87 -2.26 -1.76; N -2.45 1.74 0.00; Zr -2.77 -0.44 1.11; Zr 1.18 2.76 -0.56; N -0.60 -0.96 -2.87; N 2.72 1.04 -1.08; Zr 2.89 0.71 1.05; N -0.41 2.15 -2.43; N 0.28 -3.23 -0.89"}, "host_atoms_displaced_over_1_Å_at_the_start": {}, "rise_in_the_cell's_pressure_on_insertion_GPa": 0.23, "estimated_change_at_a_relaxed_volume_eV": {"solution_energy": 0.0, "barrier": -0.02}, "at_the_top": {"neighbours": {"N": {"count": 2, "shortest_Å": 2.06, "mean_Å": 2.1}, "Zr": {"count": 9, "shortest_Å": 2.62, "mean_Å": 3.08}}, "charge_e": -0.78, "volume_Å³": 23.5, "moment_μB": 0.0, "atoms_near": "N -1.98 0.45 -0.35; N 1.68 0.68 1.12; Zr 0.41 -1.00 2.39; Zr 1.87 1.71 -0.97; Zr -1.62 -1.03 -2.13; N 0.12 0.90 -2.75; Zr -2.14 1.24 1.67; Zr -2.36 -1.70 0.76; Zr -1.53 2.06 -1.89; N -1.73 -0.62 2.65; Zr 1.59 -0.82 -2.86; Zr 3.32 -0.57 0.69; N -1.64 -2.96 -0.90; Zr 1.31 2.52 2.04; N 3.23 -0.13 -1.44; N 2.19 -2.07 1.87"}, "moving_most_across_the_top": "the guest", "at_the_end": {"neighbours": {"N": {"count": 2, "shortest_Å": 2.26, "mean_Å": 2.31}, "Si": {"count": 1, "shortest_Å": 2.36, "mean_Å": 2.36}, "Zr": {"count": 7, "shortest_Å": 2.63, "mean_Å": 3.07}}, "charge_e": -1.07, "volume_Å³": 22.4, "moment_μB": 0.0, "cell's_moment_μB": 0.5}, "jump_Å": 3.44, "neighbours_left_behind": 5, "other_atoms_that_moved_over_1_Å": ["Zr 1.2"], "band": [[0.0, 0.0], [0.6, 0.16], [1.4, 0.53], [1.8, 0.33], [2.1, 0.31], [2.3, 0.32], [2.3, 0.18], [2.5, 0.33], [3.1, 0.35], [3.4, 0.2]], "band's_warnings": ["neb_end_point"], "other_bands'_tops_eV": ["0.53", "0.56", "0.56", "1.45 (unfinished)"], "moved_with_spin": false, "rise_in_the_cell's_pressure_from_start_to_top_GPa": 0.5}}, {"cell": 2, "solution_energy_eV": {"r²SCAN": -1.21, "PBEsol": -1.16, "RPBE": -0.86}, "barrier_eV": {"r²SCAN": 1.92, "PBEsol": 1.67, "RPBE": 1.58}, "top_over_the_element_eV": {"r²SCAN": 0.71, "PBEsol": 0.51, "RPBE": 0.72}, "end_over_start_eV": {"r²SCAN": 1.44, "PBEsol": 1.42, "RPBE": 1.26}, "log10_of_the_hop's_rate_per_s": {"100 °C": {"r²SCAN": -13.1, "PBEsol": -9.6, "RPBE": -8.5, "spread": 4.6}, "400 °C": {"r²SCAN": -1.2, "PBEsol": 0.7, "RPBE": 1.3, "spread": 2.5}}, "in_r²SCAN": {"start's_distance_from_the_void_Å": 0.8, "at_the_start": {"neighbours": {"N": {"count": 1, "shortest_Å": 2.44, "mean_Å": 2.44}, "Si": {"count": 2, "shortest_Å": 2.31, "mean_Å": 2.34}, "Zr": {"count": 7, "shortest_Å": 2.83, "mean_Å": 3.11}}, "charge_e": -1.81, "volume_Å³": 26.2, "moment_μB": 0.0, "cell's_moment_μB": 0.3, "atoms_near": "Si 1.04 1.90 -0.79; Si 1.46 -1.83 -0.39; N -2.12 -0.50 -1.10; Zr -0.14 -0.59 2.77; Zr -2.56 1.21 0.03; Zr 2.73 0.51 0.90; Zr -1.06 0.62 -2.82; Zr 2.08 -0.13 -2.50; N -1.80 -1.77 2.16; Zr -2.45 -2.37 0.05; Zr -0.07 2.87 1.85; N 2.06 -1.19 2.51; N -0.75 1.34 3.10"}, "host_atoms_displaced_over_1_Å_at_the_start": {}, "rise_in_the_cell's_pressure_on_insertion_GPa": -0.2, "estimated_change_at_a_relaxed_volume_eV": {"solution_energy": 0.0, "barrier": 0.0}, "at_the_top": {"neighbours": {"Si": {"count": 2, "shortest_Å": 2.26, "mean_Å": 2.4}, "Zr": {"count": 5, "shortest_Å": 2.68, "mean_Å": 3.19}}, "charge_e": -1.41, "volume_Å³": 28.9, "moment_μB": 0.0, "atoms_near": "Si -1.01 1.01 -1.75; Si 0.08 -2.38 -0.88; N 1.67 0.21 1.94; Zr 2.26 -1.39 0.41; Zr -1.52 2.22 0.99; N -1.96 0.54 2.13; Zr 0.72 -1.02 -3.19; Zr 1.58 2.39 1.96; Zr -1.88 -1.59 2.51; N -0.61 2.63 -2.32; Si 1.37 -1.03 3.12"}, "moving_most_across_the_top": "the guest", "at_the_end": {"neighbours": {"N": {"count": 1, "shortest_Å": 2.26, "mean_Å": 2.26}, "Si": {"count": 1, "shortest_Å": 2.28, "mean_Å": 2.28}, "Zr": {"count": 4, "shortest_Å": 2.66, "mean_Å": 2.8}}, "charge_e": -1.47, "volume_Å³": 26.6, "moment_μB": 0.0}, "jump_Å": 2.9, "neighbours_left_behind": 7, "other_atoms_that_moved_over_1_Å": ["Zr 1.3"], "band": [[0.0, 0.0], [0.0, 0.14], [0.2, 0.61], [0.3, 0.65], [0.6, 0.81], [0.8, 1.12], [1.2, 1.58], [1.8, 1.94], [2.5, 1.72], [2.8, 1.58], [2.9, 1.43]], "other_bands'_tops_eV": ["1.94", "1.94", "2.26 (unfinished)", "3.46 (unfinished)"], "moved_with_spin": false, "rise_in_the_cell's_pressure_from_start_to_top_GPa": 0.34}}, {"cell": 2, "solution_energy_eV": {"r²SCAN": -1.14, "PBEsol": -1.05, "RPBE": -0.83}, "barrier_eV": {"r²SCAN": 1.38, "PBEsol": 1.42, "RPBE": 1.32}, "top_over_the_element_eV": {"r²SCAN": 0.23, "PBEsol": 0.37, "RPBE": 0.5}, "end_over_start_eV": {"r²SCAN": 1.12, "PBEsol": 1.08, "RPBE": 1.06}, "log10_of_the_hop's_rate_per_s": {"100 °C": {"r²SCAN": -5.7, "PBEsol": -6.2, "RPBE": -5.0, "spread": 1.2}, "400 °C": {"r²SCAN": 2.8, "PBEsol": 2.5, "RPBE": 3.2, "spread": 0.7}}, "in_r²SCAN": {"start's_distance_from_the_void_Å": 0.1, "at_the_start": {"neighbours": {"Si": {"count": 3, "shortest_Å": 2.35, "mean_Å": 2.41}, "Zr": {"count": 4, "shortest_Å": 2.81, "mean_Å": 3.06}}, "charge_e": -1.53, "volume_Å³": 26.0, "moment_μB": 0.0, "cell's_moment_μB": 0.5, "atoms_near": "Si -0.90 0.16 -2.17; Si -1.01 -1.52 1.59; Si -0.36 2.39 -0.50; Zr -1.61 1.23 1.95; Zr 2.71 0.78 0.45; N 2.16 -0.52 2.01; N -1.29 1.90 -1.96; Zr 1.76 -2.29 0.89; N 2.61 -1.35 -0.87; N -2.25 -0.97 -2.12; N -1.64 2.84 0.64; Zr -1.41 -2.96 -1.35; N -2.19 -2.68 0.76; N 0.20 1.73 3.11; N -3.49 0.40 0.67"}, "host_atoms_displaced_over_1_Å_at_the_start": {"N": 1}, "rise_in_the_cell's_pressure_on_insertion_GPa": 0.34, "estimated_change_at_a_relaxed_volume_eV": {"solution_energy": 0.0, "barrier": -0.01}, "at_the_top": {"neighbours": {"N": {"count": 1, "shortest_Å": 2.48, "mean_Å": 2.48}, "Si": {"count": 2, "shortest_Å": 2.29, "mean_Å": 2.31}, "Zr": {"count": 4, "shortest_Å": 2.66, "mean_Å": 3.18}}, "charge_e": -1.54, "volume_Å³": 28.6, "moment_μB": 0.0, "cell's_moment_μB": 0.6, "atoms_near": "Si -1.91 -0.28 -1.24; Si -1.30 1.89 0.42; N 1.63 -1.85 0.26; N 2.32 1.17 -0.35; Zr 1.98 0.29 1.76; N -2.36 1.43 -0.97; Zr 2.48 -0.82 -1.46; N -0.61 3.39 -0.13; Zr 0.84 -2.74 2.04; Zr 1.51 3.16 0.53; N -3.09 -1.53 -0.98; N 1.34 -1.05 3.17"}, "moving_most_across_the_top": "the guest", "at_the_end": {"neighbours": {"N": {"count": 1, "shortest_Å": 2.22, "mean_Å": 2.22}, "Si": {"count": 2, "shortest_Å": 2.32, "mean_Å": 2.37}, "Zr": {"count": 5, "shortest_Å": 2.74, "mean_Å": 3.07}}, "charge_e": -1.38, "volume_Å³": 26.9, "moment_μB": 0.0, "cell's_moment_μB": 0.6}, "jump_Å": 2.22, "neighbours_left_behind": 4, "other_atoms_that_moved_over_1_Å": [], "band": [[0.0, 0.0], [0.2, 0.12], [0.7, 0.68], [1.1, 1.07], [1.5, 1.33], [1.9, 1.15], [2.2, 1.07]], "other_bands'_tops_eV": ["1.33", "1.33", "2.09 (unfinished)"], "moved_with_spin": false, "rise_in_the_cell's_pressure_from_start_to_top_GPa": 0.22}}, {"cell": 3, "took_the_site_of_a_host_atom": "Si", "solution_energy_eV": {"r²SCAN": -1.46, "PBEsol": -1.2, "RPBE": -1.24}, "barrier_eV": {"r²SCAN": 1.01, "PBEsol": 0.84, "RPBE": 1.0}, "top_over_the_element_eV": {"r²SCAN": -0.44, "PBEsol": -0.36, "RPBE": -0.25}, "end_over_start_eV": {"r²SCAN": 0.44, "PBEsol": 0.26, "RPBE": 0.49}, "log10_of_the_hop's_rate_per_s": {"100 °C": {"r²SCAN": -0.8, "PBEsol": 1.5, "RPBE": -0.6, "spread": 2.3}, "400 °C": {"r²SCAN": 5.6, "PBEsol": 6.8, "RPBE": 5.7, "spread": 1.2}}, "in_r²SCAN": {"start's_distance_from_the_void_Å": 4.1, "at_the_start": {"neighbours": {"Si": {"count": 3, "shortest_Å": 2.38, "mean_Å": 2.45}, "Zr": {"count": 5, "shortest_Å": 2.82, "mean_Å": 3.05}}, "charge_e": -1.87, "volume_Å³": 28.0, "moment_μB": 0.0, "atoms_near": "Si 1.37 -1.94 -0.22; Si -1.23 1.39 -1.55; Si -0.31 2.51 0.35; Zr -1.20 -1.15 2.28; Zr 1.27 1.20 2.28; Zr -2.23 -1.46 -1.11; Zr 1.32 -1.08 -2.72; N 0.63 -0.43 3.34; Zr 3.42 0.14 -0.35; N -2.42 0.60 2.44; N 3.03 0.21 1.75; N 0.95 -3.05 -1.50; N 2.55 0.83 -2.40"}, "host_atoms_displaced_over_1_Å_at_the_start": {"Si": 2, "Zr": 1}, "rise_in_the_cell's_pressure_on_insertion_GPa": 1.54, "estimated_change_at_a_relaxed_volume_eV": {"solution_energy": -0.08, "barrier": 0.0}, "at_the_top": {"neighbours": {"N": {"count": 1, "shortest_Å": 2.24, "mean_Å": 2.24}, "Si": {"count": 2, "shortest_Å": 2.32, "mean_Å": 2.33}, "Zr": {"count": 4, "shortest_Å": 2.57, "mean_Å": 2.71}}, "charge_e": -1.88, "volume_Å³": 25.0, "moment_μB": 0.0, "atoms_near": "N 1.33 0.96 1.52; Si -2.03 1.02 -0.46; Si -0.37 -2.32 0.05; Zr 2.18 1.13 -0.75; Zr 0.18 -0.82 2.53; Zr -0.38 -0.70 -2.58; Zr -0.53 2.24 1.75; N -1.29 -2.28 1.61; N -0.98 -2.52 -1.62; N -1.16 0.63 3.00; N 0.99 2.08 -2.67; Zr -2.98 -0.21 1.96"}, "moving_most_across_the_top": "the guest", "at_the_end": {"neighbours": {"N": {"count": 1, "shortest_Å": 2.19, "mean_Å": 2.19}, "Si": {"count": 2, "shortest_Å": 2.33, "mean_Å": 2.42}, "Zr": {"count": 6, "shortest_Å": 2.62, "mean_Å": 2.94}}, "charge_e": -1.77, "volume_Å³": 24.8, "moment_μB": 0.0}, "jump_Å": 2.52, "neighbours_left_behind": 3, "other_atoms_that_moved_over_1_Å": ["Si 2.4", "Si 1.5", "N 1.4", "Si 1.3", "N 1.2", "N 1.2", "Zr 1.2"], "band": [[0.0, 0.0], [0.2, 0.13], [0.4, 0.44], [0.4, 0.52], [0.4, 0.62], [0.6, 0.52], [1.2, 0.9], [1.9, 0.93], [2.2, 0.84], [2.5, 0.55], [2.5, 0.38]], "other_bands'_tops_eV": ["2.14", "2.14"], "proposed_paths_that_gave_no_band": 1, "moved_with_spin": false, "rise_in_the_cell's_pressure_from_start_to_top_GPa": -0.01}}, {"cell": 3, "took_the_site_of_a_host_atom": "Si", "solution_energy_eV": {"r²SCAN": -1.25, "PBEsol": -1.02, "RPBE": -1.11}, "barrier_eV": {"r²SCAN": 0.88, "PBEsol": 0.57, "RPBE": 0.81}, "top_over_the_element_eV": {"r²SCAN": -0.37, "PBEsol": -0.45, "RPBE": -0.3}, "end_over_start_eV": {"r²SCAN": 0.55, "PBEsol": 0.31, "RPBE": 0.56}, "log10_of_the_hop's_rate_per_s": {"100 °C": {"r²SCAN": 1.0, "PBEsol": 5.2, "RPBE": 1.9, "spread": 4.2}, "400 °C": {"r²SCAN": 6.5, "PBEsol": 8.9, "RPBE": 7.1, "spread": 2.4}}, "in_r²SCAN": {"start's_distance_from_the_void_Å": 2.6, "at_the_start": {"neighbours": {"Si": {"count": 2, "shortest_Å": 2.41, "mean_Å": 2.45}, "Zr": {"count": 6, "shortest_Å": 2.73, "mean_Å": 2.96}}, "charge_e": -1.86, "volume_Å³": 29.7, "moment_μB": 0.0, "atoms_near": "Si -1.85 0.21 1.53; Si 0.82 -2.08 1.10; Zr 2.37 1.26 -0.47; Zr -2.43 0.64 -1.40; N -0.35 -2.20 -1.85; Zr -1.77 -2.31 -0.16; Zr 0.46 1.25 2.64; Zr 1.79 -1.79 -1.53; N 2.14 1.85 1.47; Zr -1.67 2.84 0.67; N 2.56 0.17 -2.35"}, "host_atoms_displaced_over_1_Å_at_the_start": {"N": 1, "Si": 1}, "rise_in_the_cell's_pressure_on_insertion_GPa": 1.31, "estimated_change_at_a_relaxed_volume_eV": {"solution_energy": -0.06, "barrier": 0.03}, "at_the_top": {"neighbours": {"Si": {"count": 2, "shortest_Å": 2.34, "mean_Å": 2.36}, "Zr": {"count": 6, "shortest_Å": 2.73, "mean_Å": 3.06}}, "charge_e": -1.93, "volume_Å³": 28.3, "moment_μB": 0.0, "atoms_near": "Si 1.00 -2.12 0.00; Si -1.50 1.62 -0.87; Zr 0.21 2.45 1.18; Zr -1.82 -1.02 -1.80; Si 0.59 -1.62 2.37; Zr 1.14 2.12 -1.95; Zr -1.44 0.23 2.74; N 1.94 2.60 -0.20; Zr -1.37 -2.76 1.19; Zr 1.78 -1.06 -2.63; N -0.33 -1.11 -3.32"}, "moving_most_across_the_top": "Si, 2.9 Å from the guest", "at_the_end": {"neighbours": {"Si": {"count": 3, "shortest_Å": 2.39, "mean_Å": 2.46}, "Zr": {"count": 4, "shortest_Å": 2.65, "mean_Å": 2.85}}, "charge_e": -1.9, "volume_Å³": 27.9, "moment_μB": 0.0}, "jump_Å": 2.68, "neighbours_left_behind": 4, "other_atoms_that_moved_over_1_Å": ["Zr 1.6", "Si 1.4", "Zr 1.3", "Si 1.1"], "band": [[0.0, 0.0], [0.4, 0.36], [1.0, 0.33], [1.3, 0.42], [1.4, 0.33], [1.5, 0.45], [1.6, 0.27], [1.7, 0.22], [1.9, 0.85], [2.3, 0.79], [2.7, 0.51]], "other_bands'_tops_eV": ["1.03", "1.17", "1.19", "1.21 (unfinished)", "1.84 (unfinished)"], "moved_with_spin": false, "rise_in_the_cell's_pressure_from_start_to_top_GPa": -0.37}}], "run_times": ["a search for paths on the learned potential PET-MAD-S 1.6 (113 atoms): 4,063 s on 16 vCPUs (AMD EPYC).", "r²SCAN relaxations and elastic bands in our DFT code, for a guest in a void, 16 runs (113 atoms): 20 to 87 s each on one H100.", "searches for saddles and their ends with a learned potential, and not DFT, 7 runs (113 atoms): 46 to 194 s each on one shared H100.", "searches for lower electronic states, and single points in r²SCAN, PBEsol and RPBE, in our DFT code, 6 runs (113 atoms): 99 to 149 s each on one H100.", "a search for paths on the learned potential PET-MAD-S 1.6, 3 runs (113 atoms): 1,943 to 3,054 s each on 4 vCPUs (AMD EPYC).", "r²SCAN relaxation of an element's crystal in our DFT code (1 atoms): 10 s on 8 vCPUs (AMD EPYC).", "PBEsol relaxation of an element's crystal in our DFT code (1 atoms): 7 s on 8 vCPUs (AMD EPYC).", "RPBE relaxation of an element's crystal in our DFT code (1 atoms): 7 s on 8 vCPUs (AMD EPYC).", "searches for lower electronic states, and single points in r²SCAN, PBEsol and RPBE, in our DFT code, 3 runs (112 atoms): 730 to 1,282 s each on 16 vCPUs (AMD EPYC)."]}